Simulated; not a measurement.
{"formula": "CsHoZnTe3", "space_group": "Cmcm", "property": "point defect", "of": {"defect": "Mn on Zn's site"}, "method": {"name": "r²SCAN+rVV10 supercell at one k-point, searched from several starting structures in PBEsol, corrected for its size, and set against HSE06's band edges", "program": "VASP 6.6.1, with our DFT code for the band edges and the permittivity, and pydefect 0.10.1 for the correction", "known_error": "Twenty-nine levels of Ti to Cu, nearly all in tetrahedral semiconductors, were 0.2 eV from measured ones on average, but both in gaps of over 3.5 eV were 0.8 too high; formation energies were 0.5 eV off for Schottky and Frenkel pairs, nearly all in halides, and a like calculation of neutral oxygen vacancies was 0.8 eV off."}, "notes": ["Charges from +3 to −3 were calculated, in a supercell of 48 atoms whose images lie 10.6 Å apart. There, at one mean-value k-point, away from Γ, VASP relaxed 40 defect structures with PBEsol, and then, with r²SCAN+rVV10, the best at each charge that the defect held. A relaxation stops, often at its first step in the second functional, once it is predicted to gain under 4 meV more in the first or 8 meV in the second, and that gain is counted. One that runs out of steps may have up to 50 meV left. The size correction (after Kumagai and Oba) uses a static permittivity of 7.1 to 13.7 by axis.", "Where Mn has a partly filled d or f shell, its levels are less sure, since r²SCAN misplaces such a shell.", "The remaining notes are on the crystal's structure and ground state.", "Ho is calculated as trivalent, with its 4f electrons held in the core, so their moment and levels are left out. Its PAW file is pslibrary's, regenerated with an added f projector that was set by agreement with VASP.", "The gap in r²SCAN+rVV10 is typically 20 to 30% too narrow, by our tests.", "With spin–orbit coupling a gap in r²SCAN+rVV10 is usually too narrow, so it needn't be nearer the real one than the gap without.", "The ground state's values with spin–orbit coupling are our DFT code's without it, plus the changes that VASP finds in r²SCAN, since our DFT code can't add it with our PAW files that hold 4f electrons in the core."], "caution": "Some of these results are doubtful; see the notes after them.", "values": {"host_band_gap_eV": 2.07, "stable_charges": [0, -1], "transition_levels": [{"charges": "0/-1", "above_valence_band_eV": 1.98, "below_conduction_band_eV": 0.09}], "formation_energy_with_fermi_level_at_valence_band_top_eV": {"0": 0.02, "-1": 2.0}, "formation_energy_with_fermi_level_in_mid_gap_eV": 0.02, "growth_for_these_energies": {"favours_the_defect": "most", "chemical_potentials_from_elements_at_0_K_eV": {"Mn": -1.22, "Zn": -1.07}, "in_equilibrium_with": ["solid CsHoMnTe₃ from OQMD"]}, "unpaired_electrons": {"0": 5, "-1": 4}}, "structure": {"cell": {"a": 4.364, "b": 16.744, "c": 11.568}, "sites": [["Cs", "4c", 0, 0.2554, 0.25], ["Ho", "4a", 0, 0, 0], ["Zn", "4c", 0, 0.5402, 0.25], ["Te", "4c", 0, 0.9419, 0.25], ["Te", "8f", 0, 0.3775, 0.5562]], "relaxed_in": "r²SCAN+rVV10", "starting_structure": "a measured one from the Crystallography Open Database"}, "ground_state": {"method": "r²SCAN+rVV10", "program": "our DFT code", "energy_above_hull_meV_per_atom": 0, "magnetic_order_without_4f_moments": "none"}, "notes_on_the_results": {"notes": ["Aligned by the mean electrostatic potential, HSE06's valence-band top lies 0.22 eV below r²SCAN+rVV10's, and its conduction-band bottom 0.15 eV above r²SCAN+rVV10's, whose gap is 1.70 eV with the supercell's settings. These values leave out spin–orbit coupling, which narrows the ground state's gap by 0.23 eV. The 4f electrons of Ho are held in the core, so any band edge, level or trapping that they would bring is left out. Unless it is said below, a deep level stays put while those edges move, so its depth changes by that edge's shift.", "At a charge of 0, with five unpaired electrons and 96% of the atoms' spin on one Mn, it has 4 Te at 2.70 to 2.77 Å, where Zn had 4 Te at 2.63 to 2.73 Å. At a charge of −1, with four unpaired electrons and 93% of the atoms' spin on one Mn, it has 4 Te at 2.73 to 2.80 Å, where Zn had 4 Te at 2.63 to 2.73 Å.", "With the Fermi level at the valence-band top, the formation energy is 2.05 eV at a charge of +2 and 1.73 eV at +1. By these runs those charges are never stable, and in a larger cell the defect may not keep them.", "Elemental Mn is taken as antiferromagnetic, body-centred cubic δ-Mn. That came out below α-Mn, the real form at room temperature, in the collinear magnetic orders that we calculated. With the Fermi level less than 0.07 eV below the conduction-band bottom its energy is below zero, so it would form until it had pushed the Fermi level back.", "The level (0/−1) lies inside r²SCAN's own conduction band, and would leave the gap if it moved with that edge to HSE06's. The level (0/−1) lies so near the conduction-band bottom that the charge −1 may not be stable. Only the nearest neighbours are listed, so longer bonds may be left out.", "The remaining notes are on the crystal's structure and ground state.", "The ground state's band edges weren't searched for again with spin–orbit coupling, so its gap with that may be too wide."]}, "run_times": {"this_property": ["Our DFT code, r²SCAN single point, 2 runs (12 atoms): 16 s (24 k-points) and 21 s (120 k-points) on 4 vCPUs (AMD EPYC).", "Our DFT code, r²SCAN single point with band energies (12 atoms, 24 k-points, bands at 49 k-points): 11 s on 16 vCPUs (Intel Xeon).", "Our DFT code, r²SCAN single point with band energies (12 atoms, 24 k-points, bands at 8 k-points): 17 s on 4 vCPUs (AMD EPYC).", "Our DFT code, HSE06 single point with band energies (12 atoms, 24 k-points, bands at 1 k-point): 3.4 min on 16 vCPUs (AMD EPYC).", "Our DFT code, r²SCAN single point with band energies (12 atoms, 81 k-points, bands at 4 k-points): 23 s on 4 vCPUs (AMD EPYC).", "Our DFT code, r²SCAN DFPT Γ-point phonons, permittivity and Born charges with their ground state (12 atoms, 48 k-points, 768-point k-mesh for the field's response in a reduced basis): 18 min on 16 vCPUs (AMD EPYC).", "pydefect, finite-size charge corrections, 44 runs: 2 to 4 s each on 4 vCPUs, summing to 1.8 min.", "Its runs, timed or not, include those on the perfect crystal, and any on an element, but not those behind its hull of competing phases."]}}